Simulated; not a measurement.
{"material": "amorphous SiO₂/largely crystalline HfO₂ with an oxide layer of 75% Mg and 25% Ge", "family": "dipole layers between amorphous silica and largely crystalline hafnia", "design": {"dopant": "Ge", "codopant": "Mg", "share": 75}, "added_cations_1e14_per_cm2": {"Ge": 1.81, "Mg": 5.44}, "method": "Learned potentials made this structure. NEP89 quenched the two films, and PET-MAD relaxed them, and then, with every mass set to 25 u, melted the middle of the stack at 5000 K, held it at 3200 K for 4.5 ps, cooled it to 1400 K in 9 ps and then to 100 K, and relaxed it. r²SCAN at 500 eV (PAW, Γ point, dipole correction) then relaxed it for up to 12 steps, towards 0.12 eV/Å. Atoms tagged 0 stayed where the potentials put them, and those tagged 2 moved as one body. The undoped stacks' and crystalline oxides' values were calculated beforehand in the DFT code, with the same PAW files. A threshold shift is the vacuum step of a blank, which is the same stack with a layer of HfO₂, less this stack's.", "check_against_measurements": "This method missed its check: for six elements, differences between mean shifts were 0.32 V off, where 0.25 was allowed and predicting no change gives 0.44. That supports a large change's direction, and not its size. The other quantities are unchecked. No measured shift was compared for Ge.", "limits": "There is no silicon channel, gate metal or fixed charge, and the layer was put at the interface by hand. The potentials have no explicit long-range electrostatics. PET-MAD's energies favour large dipoles more than r²SCAN's do, so it probably exaggerates differences between layers. The slab's free faces can set its gap. The melt's height is fixed by an assumed volume for each oxide, which the added thickness mostly repeats.", "note": "This is one small glass. Its step scatters from glass to glass by 0.6 to 1.2 V, depending on the layer, so only the mean of many is a prediction. A state's shares are as the DFT code divides it among the atoms, and another division would give other shares.", "zero_of_the_shifts": "The blank only adds HfO₂ to HfO₂, which should shift nothing, yet its vacuum step lies 0.26 ± 0.05 V from that of the stack with no layer, for an unknown cause. So the zero of these shifts is unsure by about that much, and those from the blank were mostly more negative than the measured ones.", "threshold_shift_of_all_cells_V": {"mean": -0.305, "standard_error": 0.086, "cells": 127, "mean_from_the_stack_with_no_layer": -0.042}, "r2SCAN": {"vacuum_step_hafnia_less_silica_eV": -1.506, "slab_gap_eV": 3.819, "highest_filled_state_shares": {"O": 0.95, "Si": 0.03, "Hf": 0.0, "Mg": 0.02, "Ge": 0.0}, "lowest_empty_state_shares": {"O": 0.46, "Si": 0.01, "Hf": 0.46, "Mg": 0.05, "Ge": 0.02}, "threshold_shift_V": -0.053, "largest_force_left_eV_per_angstrom": 0.08, "dopants": {"Ge": {"effective_coordination_number": 4.08, "oxygen_bond_angstrom": 1.797, "share_of_its_oxygens_on_Si": 0.33, "share_of_its_oxygens_on_Hf": 0.44}, "Mg": {"effective_coordination_number": 4.18, "oxygen_bond_angstrom": 2.032, "share_of_its_oxygens_on_Si": 0.42, "share_of_its_oxygens_on_Hf": 0.54}}, "Si_O_Si_bridges": 45, "oxygens_on_one_Si": 7, "O_O_bonds": 0}, "structure_from_the_learned_potentials": {"cell_angstrom": [10.5, 10.5, 28.0], "elements": "O O Si O O O O Si Si O O Si O O O Si O O Si Si Si O O Si O O O Si O O Si Si O O O O O Si Si O O O Si Si O O Si O O Si O O O O O O O O O Si O Si Si O O O O Si Si O O Si O Hf O Hf O Hf Hf O O Hf Hf O O O O Hf O O O O O O O Hf O Hf O Hf O Hf O O Hf O O Hf O O O Hf O Hf O O O O O Hf O O O Hf O O O O Hf Hf O Hf Hf Hf O O O Hf O O O O O Hf Mg Ge O Mg Mg Mg O O O Ge Mg O O O O O O Mg", "tags": "011101000101001110010010000011001100010010101110111010100001101011110111112211121121222211222112111112122111222222221111121112121221121222211222111111111111111111", "positions_angstrom": [[2.293, 9.936, 7.022], [7.698, 0.578, 9.979], [2.6, 7.146, 11.504], [5.261, 4.369, 12.943], [10.026, 10.475, 7.228], [7.528, 3.167, 13.709], [7.614, 9.796, 5.919], [3.198, 8.731, 6.428], [0.568, 2.601, 8.496], [6.434, 8.976, 12.446], [9.346, 1.275, 5.131], [5.385, 8.699, 11.188], [1.461, 1.271, 8.503], [9.196, 4.045, 5.262], [6.112, 2.418, 11.56], [6.57, 6.184, 9.618], [2.445, 2.899, 15.656], [6.15, 9.936, 8.074], [1.002, 10.329, 7.922], [7.437, 2.129, 12.49], [3.392, 6.002, 7.304], [3.493, 7.612, 7.581], [7.066, 5.715, 14.408], [0.441, 7.893, 5.628], [5.853, 1.203, 6.113], [0.282, 7.858, 7.27], [1.754, 5.787, 7.371], [6.083, 5.442, 6.57], [6.108, 7.635, 10.185], [5.282, 10.176, 10.409], [0.398, 6.431, 8.08], [9.341, 2.633, 6.052], [5.916, 4.945, 10.424], [3.821, 3.526, 10.705], [2.081, 8.043, 5.356], [0.166, 2.857, 6.954], [4.703, 9.292, 5.946], [2.961, 4.454, 9.663], [6.062, 10.117, 6.458], [10.09, 9.16, 5.047], [7.643, 0.598, 13.099], [6.029, 2.026, 8.574], [6.402, 4.325, 14.167], [9.2, 10.286, 5.822], [0.792, 9.426, 9.233], [1.55, 3.725, 9.235], [0.271, 9.232, 10.823], [9.614, 5.577, 7.484], [10.014, 0.278, 10.786], [5.266, 3.828, 11.407], [9.666, 2.469, 9.26], [6.267, 6.156, 8.013], [6.628, 8.692, 15.19], [4.55, 5.86, 6.103], [10.357, 9.242, 12.509], [10.116, 6.56, 5.116], [7.469, 5.895, 5.797], [5.995, 3.833, 6.574], [8.076, 2.392, 7.031], [6.208, 0.498, 9.3], [4.035, 7.937, 11.709], [9.087, 5.544, 5.908], [9.061, 1.452, 10.32], [3.85, 4.76, 8.274], [9.322, 8.243, 10.604], [9.862, 5.913, 11.998], [2.798, 5.9, 10.446], [9.472, 6.622, 10.589], [6.465, 2.39, 7.056], [8.148, 6.011, 9.946], [0.266, 6.357, 9.648], [0.354, 5.988, 13.274], [6.325, 4.823, 19.263], [6.298, 8.79, 17.337], [4.612, 0.638, 20.944], [8.104, 1.9, 22.523], [9.923, 7.334, 18.846], [2.953, 3.598, 17.51], [8.062, 1.012, 18.875], [6.35, 3.051, 22.952], [4.546, 4.851, 17.38], [9.901, 8.897, 17.422], [9.851, 4.486, 21.42], [6.328, 2.11, 19.081], [4.612, 5.888, 20.938], [9.858, 0.61, 22.897], [1.101, 0.644, 20.939], [4.606, 7.148, 22.52], [9.772, 9.977, 15.453], [4.617, 2.276, 17.262], [9.86, 8.301, 22.95], [8.108, 8.616, 21.136], [4.609, 8.615, 21.131], [1.221, 10.055, 17.352], [6.339, 10.041, 19.161], [4.605, 1.9, 22.523], [2.922, 9.999, 19.316], [4.649, 6.226, 18.825], [6.434, 7.341, 18.825], [4.629, 0.894, 18.794], [8.238, 7.641, 16.999], [1.102, 1.901, 22.522], [2.817, 7.294, 19.075], [1.101, 3.368, 21.13], [1.104, 7.151, 22.516], [7.932, 2.275, 17.194], [1.109, 4.734, 17.249], [6.327, 3.604, 17.528], [6.361, 0.61, 22.894], [4.604, 3.362, 21.128], [2.854, 5.858, 22.882], [9.857, 9.738, 21.423], [8.1, 5.894, 20.939], [2.853, 4.481, 21.418], [8.102, 3.367, 21.132], [1.096, 5.891, 20.936], [1.212, 7.507, 17.011], [2.805, 4.756, 19.282], [4.553, 7.611, 17.216], [8.521, 1.065, 15.657], [8.029, 4.843, 17.292], [2.855, 8.298, 22.948], [2.645, 2.03, 18.754], [1.045, 0.822, 18.905], [9.956, 1.985, 18.728], [6.355, 5.858, 22.896], [9.857, 4.819, 19.286], [6.355, 8.3, 22.953], [2.884, 8.74, 17.681], [6.36, 9.734, 21.426], [8.113, 0.643, 20.941], [1.068, 6.084, 18.844], [8.17, 6.185, 18.744], [6.353, 4.485, 21.422], [10.025, 2.613, 15.782], [9.852, 3.052, 22.95], [2.855, 0.609, 22.89], [8.106, 7.148, 22.524], [2.854, 3.05, 22.948], [6.591, 0.788, 15.371], [9.841, 9.96, 19.243], [1.107, 8.618, 21.126], [9.851, 5.86, 22.892], [2.858, 9.734, 21.423], [0.495, 10.257, 13.935], [0.934, 2.859, 14.721], [0.907, 1.575, 13.617], [9.651, 3.595, 17.557], [4.767, 1.712, 15.324], [8.067, 7.142, 15.052], [5.767, 3.555, 15.448], [1.619, 8.304, 11.076], [8.716, 2.411, 11.564], [6.096, 10.004, 14.082], [8.419, 9.59, 11.942], [4.532, 0.207, 13.988], [4.532, 10.075, 17.253], [10.12, 6.804, 14.484], [1.867, 6.51, 12.857], [8.155, 10.225, 17.308], [0.745, 4.608, 14.158], [0.826, 5.996, 15.799]]}, "structure_after_r2SCAN": {"cell_angstrom": [10.5, 10.5, 28.0], "elements": "O O Si O O O O Si Si O O Si O O O Si O O Si Si Si O O Si O O O Si O O Si Si O O O O O Si Si O O O Si Si O O Si O O Si O O O O O O O O O Si O Si Si O O O O Si Si O O Si O Hf O Hf O Hf Hf O O Hf Hf O O O O Hf O O O O O O O Hf O Hf O Hf O Hf O O Hf O O Hf O O O Hf O Hf O O O O O Hf O O O Hf O O O O Hf Hf O Hf Hf Hf O O O Hf O O O O O Hf Mg Ge O Mg Mg Mg O O O Ge Mg O O O O O O Mg", "tags": "011101000101001110010010000011001100010010101110111010100001101011110111112211121121222211222112111112122111222222221111121112121221121222211222111111111111111111", "positions_angstrom": [[2.293, 9.936, 7.022], [7.666, 0.6, 10.02], [2.562, 7.221, 11.468], [5.225, 4.511, 12.887], [10.026, 10.475, 7.228], [7.492, 3.315, 13.678], [7.614, 9.796, 5.919], [3.198, 8.731, 6.428], [0.568, 2.601, 8.496], [6.373, 9.123, 12.403], [9.346, 1.275, 5.131], [5.34, 8.764, 11.161], [1.461, 1.271, 8.503], [9.196, 4.045, 5.262], [6.077, 2.523, 11.545], [6.544, 6.246, 9.607], [2.371, 3.17, 15.571], [6.15, 9.936, 8.074], [1.002, 10.329, 7.922], [7.404, 2.271, 12.458], [3.392, 6.002, 7.304], [3.493, 7.612, 7.581], [7.093, 5.936, 14.207], [0.441, 7.893, 5.628], [5.853, 1.203, 6.113], [0.282, 7.858, 7.27], [1.754, 5.787, 7.371], [6.083, 5.442, 6.57], [6.079, 7.696, 10.172], [5.211, 10.229, 10.366], [0.398, 6.431, 8.08], [9.341, 2.633, 6.052], [5.875, 5.004, 10.384], [3.766, 3.592, 10.723], [2.081, 8.043, 5.356], [0.166, 2.857, 6.954], [4.703, 9.292, 5.946], [2.926, 4.499, 9.653], [6.062, 10.117, 6.458], [10.09, 9.16, 5.047], [7.598, 0.744, 13.093], [6.029, 2.026, 8.574], [6.391, 4.546, 14.071], [9.2, 10.286, 5.822], [0.766, 9.437, 9.222], [1.528, 3.747, 9.23], [0.227, 9.302, 10.807], [9.614, 5.577, 7.484], [10.028, 0.368, 10.741], [5.217, 3.918, 11.379], [9.647, 2.507, 9.232], [6.267, 6.156, 8.013], [6.538, 8.966, 15.108], [4.55, 5.86, 6.103], [10.264, 9.348, 12.477], [10.116, 6.56, 5.116], [7.469, 5.895, 5.797], [5.995, 3.833, 6.574], [8.076, 2.392, 7.031], [6.186, 0.511, 9.29], [4.002, 7.995, 11.689], [9.087, 5.544, 5.908], [9.035, 1.512, 10.304], [3.85, 4.76, 8.274], [9.281, 8.328, 10.551], [9.784, 6.017, 11.966], [2.764, 5.974, 10.398], [9.432, 6.708, 10.548], [6.465, 2.39, 7.056], [8.118, 6.076, 9.919], [0.245, 6.41, 9.645], [0.276, 6.16, 13.224], [6.22, 5.238, 19.142], [6.188, 9.172, 17.223], [4.502, 1.071, 20.82], [7.994, 2.333, 22.399], [9.835, 7.73, 18.743], [2.864, 3.97, 17.392], [7.952, 1.404, 18.752], [6.24, 3.484, 22.828], [4.445, 5.233, 17.247], [9.792, 9.274, 17.315], [9.74, 4.919, 21.297], [6.223, 2.512, 18.985], [4.501, 6.321, 20.815], [9.746, 1.042, 22.774], [0.99, 1.076, 20.816], [4.496, 7.58, 22.397], [9.628, 10.281, 15.338], [4.518, 2.651, 17.16], [9.749, 8.734, 22.826], [7.997, 9.049, 21.013], [4.498, 9.048, 21.008], [1.105, 10.432, 17.23], [6.23, 10.449, 19.038], [4.494, 2.333, 22.4], [2.804, 10.411, 19.195], [4.541, 6.614, 18.694], [6.335, 7.743, 18.693], [4.518, 1.285, 18.678], [8.156, 7.983, 16.894], [0.991, 2.334, 22.398], [2.707, 7.7, 18.981], [0.99, 3.8, 21.007], [0.993, 7.584, 22.393], [7.814, 2.632, 17.064], [1.022, 5.082, 17.142], [6.233, 3.976, 17.43], [6.25, 1.043, 22.771], [4.493, 3.795, 21.005], [2.743, 6.291, 22.759], [9.746, 10.171, 21.3], [7.989, 6.326, 20.816], [2.742, 4.914, 21.294], [7.991, 3.8, 21.009], [0.985, 6.324, 20.813], [1.127, 7.864, 16.901], [2.716, 5.164, 19.156], [4.437, 7.992, 17.112], [8.392, 1.383, 15.535], [7.929, 5.216, 17.174], [2.744, 8.731, 22.825], [2.528, 2.428, 18.642], [0.928, 1.217, 18.78], [9.842, 2.382, 18.627], [6.244, 6.291, 22.772], [9.754, 5.22, 19.156], [6.244, 8.733, 22.83], [2.77, 9.123, 17.586], [6.249, 10.166, 21.302], [8.002, 1.076, 20.818], [0.969, 6.471, 18.726], [8.072, 6.576, 18.613], [6.242, 4.918, 21.299], [9.952, 2.864, 15.722], [9.741, 3.485, 22.826], [2.744, 1.042, 22.767], [7.995, 7.581, 22.401], [2.742, 3.483, 22.824], [6.456, 1.059, 15.318], [9.742, 10.362, 19.13], [0.996, 9.051, 21.003], [9.74, 6.292, 22.769], [2.747, 10.167, 21.3], [0.351, 10.497, 13.825], [0.854, 3.094, 14.658], [0.812, 1.812, 13.55], [9.552, 3.965, 17.43], [4.664, 2.002, 15.233], [7.99, 7.395, 14.969], [5.724, 3.867, 15.374], [1.578, 8.397, 11.098], [8.688, 2.496, 11.531], [6.023, 10.272, 13.991], [8.334, 9.677, 11.876], [4.482, 0.509, 13.823], [4.419, 10.458, 17.138], [10.056, 7.051, 14.391], [1.819, 6.591, 12.811], [8.064, 10.583, 17.211], [0.632, 4.819, 14.139], [0.801, 6.344, 15.7]]}, "run_times": ["melt and quench of 2 cells with the learned potential PET-MAD, 64 runs (162 atoms): 1,965 to 5,062 s each on 4 vCPUs (AMD EPYC, Intel Xeon).", "r²SCAN relaxation, 128 runs (162 atoms): 95 to 1,274 s each on 16 vCPUs (AMD EPYC, Intel Xeon).", "HSE06 single point, 3 runs (162 atoms): 422 to 584 s each on 16 vCPUs (AMD EPYC)."]}